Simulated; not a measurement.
{"formula": "Zn2PN3", "space_group": "Cmc2_1", "property": "relaxed structure and ground state", "method": {"name": "HSEsol", "program": "dft", "in_general": "The crystal is relaxed with density functional theory in a plane-wave PAW code, using HSEsol, a hybrid of PBEsol with a quarter of exact exchange at short range, with spin. DFT starts from a learned potential's guess (PET-MAD or PET-OMat) where that lies near the starting structure, and from the starting structure too where the guess goes far. A few collinear magnetic orders are tried wherever a moment survives, and the relaxation keeps the starting symmetry unless such an order lowers it. All this is at 0 K, for perfectly ordered crystals, without zero-point energy, spin–orbit coupling, a Hubbard U or long-range dispersion forces. Here r²SCAN relaxes each crystal first and searches its magnetic orders. HSEsol then relaxes it again on a coarser k-mesh, and its energy is corrected to the usual mesh by the change that r²SCAN shows between the two. In HSE06, where we tested it, that leaves an error of about 2 meV per atom in an insulator, and up to 20 in a metal. Where both functionals give a crystal no moments and a gap of over 0.15 eV, and r²SCAN shows that the coarser mesh displaces its structure, that is corrected in the same way.", "caveats": ["HSEsol keeps HSE06's screening length, which HSE06's authors chose partly by its agreement with 13 solids' measured band gaps, and this crystal may have been among them."]}, "structure": {"cell": {"a": 9.277, "b": 5.412, "c": 4.894}, "sites": [["Zn", "8b", 0.1648, 0.1598, 0], ["P", "4a", 0, 0.3401, 0.4881], ["N", "4a", 0, 0.3812, 0.8346], ["N", "8b", 0.1445, 0.1957, 0.405]], "relaxed_in": "HSEsol", "starting_structure": "a calculated one from the Materials Project", "before_relaxation": {"space_group": "Cmc2_1", "cell": {"a": 9.332, "b": 5.45, "c": 4.93}, "sites": [["Zn", "8b", 0.1648, 0.1592, 0], ["P", "4a", 0, 0.3404, 0.4871], ["N", "4a", 0, 0.3821, 0.8326], ["N", "8b", 0.1441, 0.1962, 0.4048]]}}, "values": {"volume_Å3_per_atom": 10.24, "density_g_per_cm3": 5.51, "formation_energy_eV_per_atom": -0.582, "band_gap_eV": 4.28, "least_direct_gap_eV": 5.08, "magnetic_order": "none"}, "notes_on_the_results": {"notes": ["Relaxed Zn₂PN₃: space group Cmc2_1, 12 atoms in the primitive cell, 10.24 Å³ per atom, 5.51 g/cm³", "Neighbours: Zn has 4 N (2 at 1.99, 1 at 2.00 and 1 at 2.10 Å) [ZnN₄ tetrahedron, angles 105 to 114°]. P has 4 N (2 at 1.60, 1 at 1.69 and 1 at 1.71 Å). N1 has 2 P at 1.69 and 1.71 Å (124° apart) and 2 Zn at 2.10 Å. N2 has 1 P at 1.60 Å and 3 Zn (2 at 1.99 and 1 at 2.00 Å). The shortest Zn–Zn distance is 3.00 Å.", "Formation energy: −0.582 eV per atom, from hcp Zn (space group P6_3/mmc), black P (space group Cmce; measured enthalpies usually start from red P or else from white P, which lies higher) and N₂ molecules.", "Magnetism: no moments.", "r²SCAN had relaxed the crystal to 10.44 Å³ per atom.", "Band gap (HSEsol): 4.28 eV, indirect, from a point near k = (0, 0.67, 0) to Γ. The least direct gap is 5.08 eV, at Γ. On this structure r²SCAN's gap is 3.27 eV, and its least direct gap is 3.99 eV. Here k is in the reciprocal axes of the conventional cell."]}, "run_times": {"this_calculation": ["r²SCAN single point, 4 runs (12 atoms): from 8 s (36 k-points) to 21 s (300 k-points) on 4 vCPUs, summing to 53 s.", "r²SCAN relaxation (12 atoms, 72 k-points, 6 steps): 11 s on 4 vCPUs (AMD EPYC).", "HSEsol relaxation (12 atoms, 36 k-points, 5 steps): 99 s on 16 vCPUs (AMD EPYC).", "r²SCAN single point with band energies, 3 runs (12 atoms, 96 k-points): from 10 s (bands at 6 k-points) to 26 s (bands at 101 k-points) on 4 vCPUs (Intel Xeon), summing to 52 s.", "HSEsol single point (12 atoms, 48 k-points): 11 s on 16 vCPUs (AMD EPYC).", "Together these used 37 vCPU-minutes."]}}